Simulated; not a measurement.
{"formula": "LiMgPdF6", "space_group": "P4_2nm", "property": "magnetic ground state among collinear orders", "method": {"name": "r²SCAN", "program": "dft", "known_error": "On insulators without a U in our tests, it told rightly whether a magnet has a net moment or is an antiferromagnet in 124 of 135, missed measured ordered moments by 0.4 μB on average, and gave an order to 9 of 22 that really have none. Its competing phases and elements may have used any of our builds. Put on one zero, their energies agreed within 0.13 meV per atom in nine of ten, but about one magnetic run in fifty ended in another state."}, "notes": ["The moments are spins alone, and a site's is that within a sphere whose radius is about 0.4 of its atom's shortest bond.", "A label such as F1 counts that element's sites, in the structure's order."], "caution": "Some of these results are doubtful; see the notes after them.", "structure": {"cell": {"a": 4.595, "c": 9.502}, "sites": [["Li", "2a", 0, 0, 0], ["Mg", "2a", 0, 0, 0.3442], ["Pd", "2a", 0, 0, 0.6742], ["F", "4c", 0.1995, 0.1995, 0.5025], ["F", "4c", 0.2017, 0.2017, 0.1771], ["F", "4c", 0.2014, 0.2014, 0.8431]], "relaxed_in": "r²SCAN", "starting_structure": "a calculated one from the Alexandria database"}, "values": {"magnetic_order": "ferromagnetic", "kind_of_order_is_decided_in_this_method": false, "net_moment_μB_per_formula_unit": 1.0, "magnetisation_T": 0.12, "site_moments_μB": {"Pd": 0.62, "F1": 0.08, "F3": 0.08}, "list_of_orders": [{"order": "parallel spins", "energy_meV_per_magnetic_atom": 0}, {"order": "spins opposed in all of the Pd–Pd pairs at 4.59 Å and half at 5.76 Å", "energy_meV_per_magnetic_atom": 0.3}, {"order": "spins opposed in half of the Pd–Pd pairs at 4.59 Å and half at 5.76 Å", "energy_meV_per_magnetic_atom": 0.4}, {"order": "spins opposed in none of the Pd–Pd pairs at 4.59 Å and half at 5.76 Å", "energy_meV_per_magnetic_atom": 0.4}]}, "ground_state": {"method": "r²SCAN", "program": "dft", "energy_above_hull_meV_per_atom": 36}, "notes_on_the_results": {"notes": ["By their coarse meshes of k-points, the list's energies can be several meV off.", "The lowest orders that were compared lie within 1 meV per magnetic atom of each other, so in this method the crystal would order only below about 10 K, if at all, unless other pairs of spins couple more strongly.", "The magnetic order is undecided, since the lowest states are too close to rank with confidence. One of them has opposed spins and no net moment, and the values are for another.", "This is the lowest state found from eight collinear starts. The list's distances and energies, per Pd, are from rougher runs with fewer k-points, on the structure relaxed from parallel spins. With the full k-points, and relaxed only where that promised a gain, the best other state of short period lies 0.3 meV per Pd higher. An order that turns over less often, as with two layers up and two down, or unevenly, as with one spin in four, lies closer to parallel spins, at +0.3 meV per Pd with the full k-points, but isn't counted as the best other state. The gap depends on the order: in r²SCAN and on the same k-points, another state, with opposed spins and no net moment, has a gap that is 0.05 eV wider. In the rougher runs, an opposed order at +0.4 meV per Pd has a gap in r²SCAN that is 0.16 eV wider than parallel spins'. The list leaves out further states, from +0.8 up.", "Without a U, the gap in r²SCAN of a compound with moments on an open d shell can be several times too narrow."]}}